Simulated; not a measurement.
{"formula": "CaLa3In4", "space_group": "P4/mmm", "property": "magnetic moments under pressure", "method": {"name": "r²SCAN, from cells of slightly less and more volume with the shape and atoms relaxed, at 0 K", "program": "dft", "known_error": "In our tests of r²SCAN on three strongly magnetic metals, the net moment's fall with pressure was within 12% of the measured one in two of them, but three times too small in YFe₂, and in 29 crystals whose d ln m/d ln V was 1 or more, another meta-GGA found no magnetic order in half, and typically differed by a factor of two in the rest."}, "caution": "The crystal's structure or ground state is in some doubt; see the notes after the results.", "structure": {"cell": {"a": 3.831, "c": 16.469}, "sites": [["Ca", "1a", 0, 0, 0], ["La", "1b", 0, 0, 0.5], ["La", "2g", 0, 0, 0.2426], ["In", "2h", 0.5, 0.5, 0.1128], ["In", "2h", 0.5, 0.5, 0.3705]], "relaxed_in": "r²SCAN", "starting_structure": "a calculated one from the Alexandria database"}, "values": {"log_moment_slope_with_log_volume": null, "hydrostatic_bulk_modulus_GPa": 46.1}, "ground_state": {"method": "r²SCAN", "program": "dft", "energy_above_hull_meV_per_atom": 21, "magnetic_order": "ferromagnetic", "kind_of_order_is_decided_in_this_method": false}, "notes_on_the_results": {"notes": ["With 2% less and more volume (steps of 0.02 in ln V), and the shape and atoms relaxed, in the same magnetic order, the pressure changes by +0.95 and −0.89 GPa, which is a bulk modulus of 46.1 GPa. Each 1% of volume changes a by 0.42% and c by 0.16%.", "The moments are lost when squeezed, so no slope is given. From the squeezed cell to the stretched one, the integral of the spin density's size is 0.000, 0.076 and 0.058 μB per atom.", "The remaining notes are on the crystal's structure and ground state.", "The magnetic order is undecided, since the lowest states are too close to rank with confidence. DFT often gives a metal weak moments that the real one lacks, so this one's may not be real."]}, "run_times": {"this_property": ["r²SCAN relaxation in a fixed cell, 11 runs (8 atoms, 507 k-points, spin-polarised): from 33 s (2 steps) to 81 s (3 steps) on 16 vCPUs, summing to 8.6 min."]}}